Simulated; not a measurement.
{"formula": "Sc2CCl2", "space_group": "P-3m1", "property": "band gap", "method": {"name": "HSE06, without phonons or spin–orbit coupling, but for the values that name the coupling", "program": "dft", "known_error": "In our tests on 150 semiconductors to which it gave 1 to 4 eV, HSE06 missed the measured gap by 0.3 eV on average, and was up to about 1 eV too narrow in ionic ones."}, "values": {"band_gap_eV": 1.63, "gap_type": "indirect", "valence_top_at": "Γ", "conduction_bottom_at": "M", "least_direct_gap_eV": 2.01, "least_direct_gap_at": "M", "band_gap_with_spin_orbit_eV": 1.62}, "structure": {"cell": {"a": 3.427, "c": 8.864}, "sites": [["Sc", "2d", "1/3", "2/3", 0.1385], ["C", "1a", 0, 0, 0], ["Cl", "2d", "1/3", "2/3", 0.6741]], "relaxed_in": "r²SCAN+rVV10", "starting_structure": "a calculated one from the Materials Project"}, "ground_state": {"method": "r²SCAN+rVV10", "program": "dft", "energy_above_hull_meV_per_atom": 0, "band_gap_eV": 1.09, "magnetic_order": "none"}, "notes_on_the_results": {"notes": ["The gap with spin–orbit coupling is HSE06's, less the 0.01 eV that the coupling takes from the gap in r²SCAN on this structure."]}, "run_times": {"this_property": ["HSE06 single point with band energies (5 atoms, 192 k-points, bands at 2 k-points): 16 s on 16 vCPUs (AMD EPYC).", "r²SCAN single point, 2 runs (5 atoms): 4 s (144 k-points) and 6 s (605 k-points) on 4 vCPUs.", "r²SCAN single point with band energies, 2 runs (5 atoms, 144 k-points): 4 s (bands at 70 k-points) and 4 s (bands at 8 k-points) on 4 vCPUs (AMD EPYC).", "r²SCAN+SOC single point with band energies (5 atoms, 144 k-points, with a search for the band edges over many further k-points): 6 s on 16 vCPUs (AMD EPYC).", "Together these used 7.1 vCPU-minutes.", "Of these, the runs added for a study of the band edges with spin–orbit coupling (methods run: r²SCAN, r²SCAN+SOC) used 2.8 vCPU-minutes.", "A calculation may also rest on runs that weren't added for it."]}}